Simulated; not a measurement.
{"formula": "RhPdZn6", "space_group": "Fmmm", "property": "Bader charges", "method": {"name": "r²SCAN, with Bader's analysis of the density", "program": "our DFT code", "known_error": "In our tests on over 100 crystals, our DFT code's and VASP's mean charges of an element differed by 0.01 e in the median, and by about 0.3 e at most, in perchlorates, where our DFT code's match a calculation with all the electrons."}, "notes": ["Sites are numbered by element in the order of the structure's list, and are given only where an element's atoms differ by 0.05 e or more.", "A Bader charge is not an oxidation state: in a salt it's usually smaller, and in an alloy it also counts how the atoms share the space.", "Our own script averages the atoms' charges, and gives any maximum of the density on a bond between two like atoms of a non-metal or metalloid to those atoms.", "Electrons between the atoms, as in an electride, count as an atom's unless the density has a maximum there."], "structure": {"cell": {"a": 5.717, "b": 7.213, "c": 10.769}, "sites": [["Rh", "4a", 0, 0, 0], ["Pd", "4b", 0, 0, 0.5], ["Zn", "8i", 0, 0, 0.2462], ["Zn", "16j", 0.25, 0.25, 0.121]], "relaxed_in": "r²SCAN", "starting_structure": "a calculated one from the Alexandria database"}, "values": {"mean_charges_e": {"Rh": -0.65, "Pd": -0.56, "Zn": 0.2}, "charges_of_unlike_sites_e": {"Zn1": 0.12, "Zn2": 0.24}, "mean_basin_volumes_Å3": {"Rh": 17.2, "Pd": 16.9, "Zn": 12.8}}, "ground_state": {"method": "r²SCAN", "program": "our DFT code", "energy_above_hull_meV_per_atom": 90, "magnetic_order": "none"}, "run_times": {"this_property": ["Our DFT code, r²SCAN single point with Bader charges (8 atoms, 972 k-points): 69 s on 4 vCPUs (Intel Xeon)."]}}